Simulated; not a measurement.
{"formula": "Mg2SnO4", "space_group": "Imma", "property": "point defect", "of": {"defect": "O vacancy", "site": ["O", "8h", 0, 0.0181, 0.2357]}, "method": {"name": "r²SCAN supercell at one k-point, searched from several starting structures in PBEsol, corrected for its size, and set against HSE06's band edges", "program": "VASP 6.6.1, with our DFT code for the band edges and the permittivity, and pydefect 0.10.1 for the correction", "known_error": "Seven anion vacancies' levels were 0.6 eV from measured ones on average; formation energies were 0.5 eV off for Schottky and Frenkel pairs, nearly all in halides, and a like calculation of neutral oxygen vacancies was 0.8 eV off."}, "notes": ["The remaining notes are on the crystal's structure and ground state.", "The gap in r²SCAN is typically 20 to 30% too narrow, by our tests."], "caution": "Some of these results are doubtful; see the notes after them.", "values": {"host_band_gap_eV": 4.48, "stable_charges": [2, 1, 0], "further_charges_may_be_stable": true, "transition_levels": [{"charges": "+2/+1", "above_valence_band_eV": 2.46, "below_conduction_band_eV": 2.02}, {"charges": "+1/0", "above_valence_band_eV": 2.82, "below_conduction_band_eV": 1.66}], "formation_energy_with_fermi_level_at_valence_band_top_eV": {"+2": -3.01, "+1": -0.56, "0": 2.26}, "formation_energy_with_fermi_level_in_mid_gap_eV": 1.46, "growth_for_these_energies": {"favours_the_defect": "most", "chemical_potentials_from_elements_at_0_K_eV": {"O": -2.81}, "in_equilibrium_with": ["elemental Sn", "solid MgO from the Materials Project"]}, "opposite_growth": {"chemical_potentials_from_elements_at_0_K_eV": {"O": -1.1}, "in_equilibrium_with": ["O₂ gas at 1000 K and 1 bar"], "adds_to_formation_energy_eV": 1.71}, "unpaired_electrons": {"+2": 0, "+1": 1, "0": 0}, "capture_of_a_carrier": {"charge_before": 1, "captures": "hole", "zero_phonon_line_eV": 2.45, "relaxation_energy_eV": 1.33, "mean_phonon_energy_meV": 48, "huang_rhys_factor": 27.6, "classical_barrier_to_nonradiative_capture_eV": 0.24, "emission_peak_if_radiative_eV": 1.12, "emission_width_at_300_K_eV": 0.7}}, "structure": {"cell": {"a": 6.046, "b": 6.216, "c": 8.596}, "sites": [["Mg", "4c", 0.25, 0.25, 0.25], ["Mg", "4e", 0, 0.25, 0.6371], ["Sn", "4a", 0, 0, 0], ["O", "8h", 0, 0.0181, 0.2357], ["O", "8i", 0.2334, 0.25, 0.0037]], "relaxed_in": "r²SCAN", "starting_structure": "a calculated one from the Materials Project"}, "ground_state": {"method": "r²SCAN", "program": "our DFT code", "energy_above_hull_meV_per_atom": 10, "magnetic_order": "none"}, "notes_on_the_results": {"notes": ["Charges from +2 to 0 were calculated, in a supercell of 84 atoms whose images lie 10.5 Å apart. There, at one mean-value k-point, away from Γ, VASP relaxed seven defect structures with PBEsol, and then, with r²SCAN, the best at each charge that the defect held. A relaxation stops, often at its first step in the second functional, once it is predicted to gain under 4 meV more in the first or 8 meV in the second, and that gain is counted. One that runs out of steps may have up to 50 meV left. The size correction (after Kumagai and Oba) uses a static permittivity of 7.5 to 8.8 by axis. Of two sites it is on the one that is lowest at a charge of +2, by 0.54 eV in PBEsol. Its other charges were started only there, and on another site its levels may differ.", "Aligned by the mean electrostatic potential, HSE06's valence-band top lies 0.81 eV below r²SCAN's, and its conduction-band bottom 0.20 eV above r²SCAN's, whose gap is 3.47 eV with the supercell's settings. These values leave out spin–orbit coupling, which hardly changes the ground state's gap. Unless it is said below, a deep level stays put while those edges move, so its depth changes by that edge's shift.", "At a charge of +2, its 3 nearest Mg (at first 1.99 to 2.09 Å away) move by 0.2 to 0.7 Å outwards, and its nearest Sn (at first 2.03 Å away) moves about 0.25 Å outwards. At a charge of +1, with one unpaired electron and 33% of the atoms' spin on one Sn, its 3 nearest Mg (at first 1.99 to 2.09 Å away) move about 0.25 Å outwards, and its nearest Sn (at first 2.03 Å away) moves by under 0.05 Å on average. At a charge of 0, its 3 nearest Mg (at first 1.99 to 2.09 Å away) move about 0.15 Å outwards, and its nearest Sn (at first 2.03 Å away) moves about 0.25 Å inwards.", "At a charge of +1 the defect can capture a hole from the valence-band top, which frees 2.45 eV. The atoms then move, by 3.6 amu^½ Å in mass-weighted distance, and give 1.33 eV to phonons, so the emission peaks at 1.12 eV. Of that relaxation, 0.35 eV is the correction for the cell's size, mostly for the ions' polarisation beyond it. The motion and its forces are only those within the cell. By the forces that set off that motion, the phonons' mean energy is 48 meV, and so the Huang–Rhys factor is 28. That makes the band 0.60 eV wide at half its height in the cold, and 0.70 eV at 300 K. The two states' parabolas cross 0.24 eV up, which is the classical barrier to capture without light. Any error in HSE06's gap passes into these energies. Stiff modes rule the phonons' mean energy, so the Huang–Rhys factor is a lower bound. The hole is taken from its band's edge, though by this method it first traps itself in this crystal, by 0.81 eV, which would lower the zero-phonon line by as much. In our tests in GaN, this method's emission peaks were 0.15 to 0.9 eV too low.", "No run was made at a negative charge, since the search stops where PBEsol shows no level of the defect's own for more electrons, so such a state isn't ruled out.", "O₂ is taken as no richer than at 1000 K and 1 bar, and all else is at 0 K. With the Fermi level less than 1.51 eV above the valence-band top its energy is below zero, so it would form until it had pushed the Fermi level back.", "HSE06 often makes so wide a gap too narrow, by a few tenths of an eV or, in the widest, by over 2 eV, so levels may lie further from one edge or both than is given, and one just inside the true gap may be missed. The edges' error also passes into the formation energies of charged states, and of those with a shallow or localised carrier.", "The remaining notes are on the crystal's structure and ground state.", "The crystal lies 10 meV per atom above another structure of this formula, one from Alexandria in space group P4_122."]}, "run_times": {"this_property": ["Our DFT code, r²SCAN single point (14 atoms, 4×4×4 k-mesh): 9 s on 4 vCPUs (AMD EPYC).", "Our DFT code, HSE06 single point with band energies (14 atoms, 3×3×3 k-mesh, bands at 1 k-point): 14 s on 16 vCPUs (AMD EPYC).", "Our DFT code, r²SCAN single point with band energies (14 atoms, 5×5×5 k-mesh, bands at 4 k-points): 11 s on 4 vCPUs (AMD EPYC).", "Our DFT code, r²SCAN DFPT Γ-point phonons, permittivity and Born charges with their ground state (14 atoms, 4×4×4 k-mesh, further k-points of its own for the field's response): 23 s on 16 vCPUs (AMD EPYC).", "pydefect, finite-size charge corrections, 9 runs: 2 to 3 s each on 4 vCPUs (AMD EPYC), summing to 23 s.", "Its runs, timed or not, include those on the perfect crystal, and any on an element, but not those behind its hull of competing phases."]}}